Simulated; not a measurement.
{"formula": "Ba3ZnSb2O9", "space_group": "P6_3/mmc", "property": "lattice thermal conductivity", "of": {"temperature_K": 300}, "method": {"name": "the phonons' Boltzmann equation with three-phonon, four-phonon and isotope scattering, and wave-like tunnelling between branches, on forces from r²SCAN", "program": "The DFT code, phono3py 4.13 and FourPhonon 1.3, with our own scripts for the force constants", "known_error": "In our test of r²SCAN near 300 K on 44 crystals that are bonded in three dimensions, it lay typically 13% above single crystals' measured values and 50% above polycrystals', and one in ten was off by a factor of 2."}, "notes": ["The conductivity is a mean over directions, for the perfect lattice as it is at 0 K, whether or not that survives to this temperature.", "The force constants were fitted to the forces in 44 randomly displaced supercells, with Born charges found by perturbation theory with r²SCAN.", "The strongest bonds set the cubic forces' share, which says little of a loosely held atom.", "The carriers' medians are weighted by the heat that each mode carries, and that of the free path needn't be the product of the other two. These medians follow whichever modes still carry the heat, so more scattering can raise them.", "Branches are counted from the lowest at each wavevector.", "The phonons' mesh has 147 wavevectors, and a listed mode's share of the heat is that of all its equivalent wavevectors together. The modes nearest Γ also stand for the longer waves that the mesh misses, so their shares, and those of the lowest frequencies, depend on the mesh. The four-phonon rates are sampled at random, so the lifetime and share of a mode that is scattered mostly that way can be far off.", "Tunnelling between branches is in the conductivity, and is left out of the shares of the heat and of the medians.", "The grains' walls are taken to scatter every phonon. The values by axis within one grain have the bulk crystal's tunnelling.", "An element's sites are numbered in the order in which the structure lists them.", "Wavevectors q are in the reciprocal axes of the conventional cell.", "The values leave out spin–orbit coupling.", "The remaining notes are on the crystal's structure and ground state.", "The gap in r²SCAN is typically 20 to 30% too narrow, by our tests."], "structure": {"cell": {"a": 5.865, "c": 14.493}, "sites": [["Ba", "2b", 0, 0, 0.25], ["Ba", "4f", "1/3", "2/3", 0.088], ["Zn", "2a", 0, 0, 0], ["Sb", "4f", "1/3", "2/3", 0.6516], ["O", "6h", 0.5185, 0.037, 0.25], ["O", "12k", 0.1693, 0.3386, 0.5841]], "relaxed_in": "r²SCAN", "starting_structure": "a measured one from the Crystallography Open Database"}, "values": {"conductivity_W_per_m_K": 1.9, "conductivity_by_axis_W_per_m_K": {"a": 1.9, "b": 1.9, "c": 2.0}, "isotopically_pure_conductivity_W_per_m_K": 1.9, "conductivity_in_100_nm_grains_W_per_m_K": 1.8, "conductivity_by_axis_within_one_100_nm_grain_W_per_m_K": {"a": 1.8, "b": 1.8, "c": 1.9}, "frequency_below_which_heat_is_carried_in_100_nm_grains_cm-1": {"50%": 81, "90%": 361}, "percent_of_heat_by_the_lowest_three_branches_in_100_nm_grains": 29, "lattice_thermal_diffusivity_mm2_per_s": 0.82, "isochoric_heat_capacity_MJ_per_m3_K": 2.36, "heat_carriers": {"median_free_path_nm": 4.3, "median_speed_km_per_s": 2.2, "median_lifetime_ps": 2.5, "percent_of_heat_capacity_that_carries_half_the_heat": 2.8}, "frequency_below_which_heat_is_carried_cm-1": {"50%": 71, "90%": 353}, "percent_of_heat_by_frequency_cm-1": {"0 to 50": 27, "50 to 100": 36, "100 to 150": 13, "150 to 200": 4, "200 to 250": 3, "250 to 300": 3, "300 to 350": 5, "350 to 400": 2, "400 to 450": 3, "over 450": 5}, "percent_of_heat_by_branch": {"1": 11, "2": 17, "3": 3, "4": 6, "5": 4, "6": 1, "7 to 90": 58}, "modes_that_carry_the_most_heat": [{"branch": 7, "at": "q = (1/7, 0, 1/3)", "equivalent_wavevectors": 12, "frequency_cm-1": 59, "speed_km_per_s": 4.6, "lifetime_ps": 3.9, "percent_of_heat": 6.8}, {"branch": 2, "at": "q = (1/7, 0, 1/3)", "equivalent_wavevectors": 12, "frequency_cm-1": 38, "speed_km_per_s": 2.9, "lifetime_ps": 7.1, "percent_of_heat": 5.1}, {"branch": 2, "at": "q = (1/7, 0, 0)", "equivalent_wavevectors": 6, "frequency_cm-1": 26, "speed_km_per_s": 2.6, "lifetime_ps": 9.8, "percent_of_heat": 3.4}, {"branch": 5, "at": "q = (0, 0, 1/3)", "equivalent_wavevectors": 2, "frequency_cm-1": 44, "speed_km_per_s": 5.5, "lifetime_ps": 5.5, "percent_of_heat": 2.5}, {"branch": 1, "at": "q = (1/7, 0, 1/3)", "equivalent_wavevectors": 12, "frequency_cm-1": 31, "speed_km_per_s": 2.4, "lifetime_ps": 4.6, "percent_of_heat": 2.3}, {"branch": 11, "at": "q = (1/7, 1/7, 1/3)", "equivalent_wavevectors": 12, "frequency_cm-1": 86, "speed_km_per_s": 3.4, "lifetime_ps": 2.8, "percent_of_heat": 2.1}, {"branch": 1, "at": "q = (1/7, 0, 0)", "equivalent_wavevectors": 6, "frequency_cm-1": 21, "speed_km_per_s": 2.2, "lifetime_ps": 8.7, "percent_of_heat": 2.1}, {"branch": 4, "at": "q = (1/7, 0, 1/3)", "equivalent_wavevectors": 12, "frequency_cm-1": 52, "speed_km_per_s": 2.7, "lifetime_ps": 5.0, "percent_of_heat": 2.1}], "heat_capacity_weighted_anharmonic_linewidth_percent_of_frequency": 3.3, "cubic_forces_at_classical_thermal_displacements_percent_of_harmonic": 16, "four_phonon_percent_of_heat_carrying_phonons_scattering": 21, "tunnelling_percent_of_conductivity": 23}, "ground_state": {"method": "r²SCAN", "program": "dft", "energy_above_hull_meV_per_atom": 0, "magnetic_order": "none"}, "notes_on_the_results": {"notes": ["The conductivity would be 33% higher without four-phonon scattering, and 1% lower in the relaxation-time approximation.", "Our own correction for the longest sound waves, which phono3py's mesh samples poorly, gives 9% of the conductivity.", "Tunnelling isn't calculated again for the mean values without four-phonon scattering, with one isotope of each element and in grains, but is held at 0.44 W/(m K).", "By the fitted force constants, the lowest optical mode at Γ is 40 cm⁻¹, with 60% of its kinetic energy on O (56% on O2), 23% on Sb and 17% on Ba (17% on Ba2); and the lowest mode of the waves that double the cell, at A, is 28 cm⁻¹, moving the atoms mostly perpendicular to c, with 49% of its kinetic energy on Ba (34% on Ba2 and 15% on Ba1), 26% on Sb and 17% on O (12% on O2). Under 40 cm⁻¹ the fit can be off by tens of cm⁻¹, and can hide a weak instability.", "A separate calculation of its harmonic spectrum, by frozen waves, found no imaginary mode at its own wavevectors."]}, "run_times": {"this_property": ["Drawing of randomly displaced supercells: 2 s on 4 vCPUs (AMD EPYC).", "r²SCAN single point, 48 runs: from 11 s (90 atoms, 3 k-points) to 64 s (150 atoms, 6 k-points) on 16 vCPUs, summing to 19 min.", "r²SCAN DFPT permittivity and Born charges with their ground state (30 atoms, 32 k-points, further k-points of its own for the field's response): 29 s on 16 vCPUs (AMD EPYC).", "phono3py and FourPhonon, phonon Boltzmann transport with three-phonon scattering and randomly sampled four-phonon processes, after a fit of force constants to given forces (30 atoms, 147 three-phonon q-points): 3.6 min on 16 vCPUs (AMD EPYC).", "Together these used 6.3 vCPU-hours."]}}